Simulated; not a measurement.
{"formula": "Y2Th", "space_group": "R-3m", "property": "optical response and colour of a metal", "method": {"name": "r²SCAN", "program": "dft", "known_error": "In our tests on 21 metals, its reflectance near 633 nm missed the measured one by 4 percentage points in the median, but by 19 to 28 in copper, TiN and AuAl₂, and in an earlier test by 38 in VN."}, "notes": ["The spectrum is that of independent particles, without local fields or spin–orbit coupling. The free electrons' damping isn't calculated, but taken as 0.1 eV. The transitions between bands are smeared by 0.1 eV, and their lifetimes, which would smooth peaks and dips, are left out.", "A reflectance is a flat surface's at normal incidence, and the colour is that of its mirror reflection in daylight. They and ε are means over polarisations. The film is free-standing and has that mean ε, and the sunlight is AM1.5G. The sphere is far smaller than the wavelength, and a value for a range is a mean over photon energy. The dip is the lowest clear local minimum from 390 to 750 nm, and its place is only rough.", "The lowest plasmon is taken as the first energy at which ε₁ rises through zero with an ε₂ under 2, or under 5 if that zero is sharp. The strongest peak of energy loss can lie far higher. Over 8 eV ε₁ often grazes zero, so the plasmon can be many eV wide, and another zero could have counted. Its energy hasn't been tested against measurement."], "values": {"unscreened_plasma_energy_of_free_electrons_eV": 4.13, "least_unscreened_plasma_energy_over_polarisations_eV": 3.56, "polarisation_of_plasmon_and_onset": "across c", "lowest_plasmon_eV": 12.26, "interband_onset_eV": null, "reflectance_percent": {"450 nm": 70, "550 nm": 67, "633 nm": 62, "650 nm": 61}, "permittivity_at_633_nm": {"ε1": -4.3, "ε2": 30}, "dip_in_reflectance": {"wavelength_nm": 700, "reflectance_percent": 60}, "interband_ε2": {"0.5 eV": 84, "0.75 eV": 58, "1 eV": 41, "1.25 eV": 29, "1.5 eV": 28, "2 eV": 29, "3 eV": 11, "5 eV": 3.5}, "plasmonic_quality_−ε1/ε2_at_633_nm": 0.14, "colour_CIELAB": {"L*": 85, "a*": -2, "b*": -3, "C*": 4}, "sunlight_absorbed_by_an_opaque_piece_percent": 33, "daylight_through_a_10_nm_film_percent": 15, "width_of_hyperbolic_range_eV": 0.0, "absorption_of_a_small_sphere_in_water_um2_per_um3": {"400 to 700 nm": 12, "700 to 1350 nm": 4.6}, "mean_interband_ε2_from_800_to_2500_nm": 45}, "structure": {"cell": {"a": 3.62, "c": 25.75}, "sites": [["Y", "6c", 0, 0, 0.2243], ["Th", "3a", 0, 0, 0]], "relaxed_in": "r²SCAN", "starting_structure": "a calculated one, made by putting other elements into a structure from the Materials Project or the Crystallography Open Database and relaxing it with the learned potential PET-OMat"}, "ground_state": {"method": "r²SCAN", "program": "dft", "energy_above_hull_meV_per_atom": 8, "magnetic_order": "none"}, "notes_on_the_results": {"notes": ["The free electrons' plasma energy is 4.13 eV (4.4 across c and 3.6 along c). The plasmon is given for light polarised across c, where the crystal conducts best. With the transitions between bands, the lowest plasmon lies at 12.26 eV, where that polarisation's ε₁ rises through zero and ε₂, with the free electrons' part, is 0.41.", "For light polarised across c, the ε₂ of the transitions between bands is already over 1 at 0.3 eV, the lowest energy that is looked at, so no onset is given. A clear window, in which it stays under 1 just above the plasmon, is looked for only where the plasmon lies under 5 eV.", "At 633 nm, by axis, ε is −6.8 + 31i across c and 0.80 + 28i along c. Depending on the polarisation, it reflects 64% across c and 59% along c, a contrast of 6 points by the unrounded values.", "The absorption of a small sphere of it in water has no strong, clear peak between 0.5 and 5 eV, but rises to 144 μm² per μm³ by 5 eV. The sphere's plasmon needs ε₁ near −3.5 and a small ε₂.", "From 1.11 eV to 1.37 eV, ε₁ is negative for one polarisation and positive for another, and that is the widest of several such stretches. But to count as hyperbolic it has to be larger in size than ε₂ in both, and no such range is 0.05 eV wide. Within that stretch it comes nearest at 1.24 eV, where ε is −17 + 27i across c and 2.6 + 37i along c."]}, "run_times": {"this_property": ["r²SCAN single point with independent-particle optics (3 atoms, 722 k-points, 361-point k-mesh for the optics, 67 bands, k·p interpolation between the k-points): 31 s on 4 vCPUs (Intel Xeon)."]}}